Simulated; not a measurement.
{"reaction": "V(NHMe)4 → VH(NHMe)3 + HN=CH2", "what": "β-Hydride elimination from NHMe in tetrakis(methylamido)vanadium, in the gas", "ligands": {"NHMe": "methylamido"}, "about": "Each species is calculated as one uncharged molecule in vacuum, in its lowest form found, whatever its form in a real solid, liquid or vapour. Molecules are chosen to fill series, and some have never been made.", "series": ["β-Hydride elimination from NHMe in M(NHMe)4, in the gas", "β-Hydride elimination from X in VX4, in the gas"], "method": {"program": "The DFT code, in Gaussian basis sets, with all electrons and scalar relativity (X2C).", "structures": "Shapes, conformers and spins were searched with the learned potential OrbMol-v2. The lowest few of each spin were then relaxed in PBE0-D3(BJ), which also gave the harmonic vibrations. That used x2c-TZVPPall on C and H, and the energies' basis on other atoms.", "energies": "Single points on those structures, each with a search for lower electronic states, in x2c-TZVPPall (quadruple zeta from K on) with added diffuse functions, and with no counterpoise correction. Open shells are unrestricted, and so is a singlet where that lowers it. Each species has the spin that is lowest in ωB97M-V, which is the main method. ωB97M(2) is a double hybrid. Its second-order term can fail badly for a partly filled d shell, above all in the first row.", "CCSD(T)": "On restricted Hartree–Fock orbitals, in x2c-TZVPPall, plus MP2's change on going to x2c-QZVPPall with added diffuse functions. Hf to Hg instead have cc-pwCVTZ-PP and cc-pwCVQZ-PP, with core potentials. The valence is correlated, with any shells just under it, and the rest is frozen. It isn't extrapolated to a complete basis.", "thermal_terms": "An ideal gas at 1 bar, of rigid rotors with PBE0-D3(BJ)'s unscaled harmonic vibrations. The entropy of modes under about 100 cm⁻¹ is damped by Grimme's formula. Only one conformer counts, so entropies and free energies of floppy molecules are rough. All the methods share these terms, and the spin–orbit shift.", "charges_and_bond_orders": "Intrinsic charges and spin populations come from the DFT code's own form of intrinsic atomic orbitals, and bond orders are Wiberg–Mayer indices in similar orbitals.", "spin_orbit_coupling": "Only degenerate radicals' first-order lowering is counted, from their PBE0 orbitals, or for a free atom from the DFT code's built-in PBE atom."}, "check_against_measurements": "This kind of step is unchecked, as the check had no such case. On 16 measured enthalpies of reductive elimination (of H2, CH4, SiH4 or a halogen, mostly from groups 13 and 14), ωB97M-V is off by a mean of 11 kJ/mol (3.7%), and passes the marks that were set beforehand.", "check_of_the_search": "Of 139 random reactions that were searched again, with 2.5 times the effort and other random starts, 0 of 263 species and 2 of 32 saddles came out over 4 kJ/mol lower. The largest fall in a barrier was 41 kJ/mol (13%). The reaction enthalpies moved by a mean of 0.1 kJ/mol (0.04%). That leaves out 1 whose repeat hadn't ended.", "products_less_reactants": {"enthalpy_at_298_K_kJ_per_mol": {"ωB97M-V": 196.2, "PBE0-D3(BJ)": 214.3, "r²SCAN-D4": 215.5, "ωB97M(2)": 204.5, "CCSD(T)": 204.7}, "agreement": "The 5 values agree on its sign. They span 19 kJ/mol, or 10% of ωB97M-V's.", "its_parts_kJ_per_mol": {"ωB97M-V electronic energy": 214.7, "spin–orbit shift": 0.0, "PBE0-D3(BJ) zero-point energy": -21.6, "heating to 298 K": 3.0}, "PBE0-D3(BJ)_entropy_at_298_K_J_per_mol_K": 188, "ωB97M-V_Gibbs_energy_at_1_bar_kJ_per_mol": {"298 K": 140, "500 K": 102, "700 K": 65}, "D3(BJ)_dispersion's_part_of_PBE0's_value_kJ_per_mol": 12.0}, "barrier": {"path": "One step, in the reactant's spin, in which a hydrogen moves from the ligand's β carbon to the centre, through a four-membered ring. No other mechanism was searched, and one may be faster.", "search": "It's the lowest found in 40 tries with the learned potential OrbMol-v2, refined in PBE0-D3(BJ). It was followed downhill to both sides in PBE0-D3(BJ) too. ", "check_against_measurements": "This reaction counts as unchecked, as the check had too few cases like it. A check on 9 measured activation energies (of β-hydride elimination from alkyls of B, Al and Ga, and of the decay of SiH4, Si2H6 and GeH4) missed its marks, as only 5 gave a saddle in PBE0. With ωB97M-V added for such saddles, 9 of the same cases give one, and ωB97M-V is off by a mean of 10 kJ/mol (6.3%), and most on Si2H6, whose saddle lies under its products. Its changes between like molecules are 83% off, and too few are clear for a verdict.", "notes": ["In enthalpy the saddle lies below the separate products, so parting those takes more than this barrier."], "from_the_separate_reactants_to_the_saddle_without_tunnelling": {"enthalpy_at_298_K_kJ_per_mol": {"ωB97M-V": 182.1, "PBE0-D3(BJ)": 199.5, "r²SCAN-D4": 191.5, "ωB97M(2)": 180.4, "CCSD(T)": 177.9}, "agreement": "The 5 values agree on its sign. They span 22 kJ/mol, or 12% of ωB97M-V's.", "its_parts_kJ_per_mol": {"ωB97M-V electronic energy": 194.8, "spin–orbit shift": 0.0, "PBE0-D3(BJ) zero-point energy": -11.5, "heating to 298 K": -1.2}, "PBE0-D3(BJ)_entropy_at_298_K_J_per_mol_K": 3, "ωB97M-V_Gibbs_energy_at_1_bar_kJ_per_mol": {"298 K": 181, "500 K": 180, "700 K": 180}, "D3(BJ)_dispersion's_part_of_PBE0's_value_kJ_per_mol": -1.9}, "saddle_in_PBE0-D3(BJ)": {"imaginary_wavenumber_cm⁻¹": 255, "breaking": [{"bond": "C–H", "length_Å": 2.346, "order": 0.05}, {"bond": "V–N", "length_Å": 2.347, "order": 0.21}], "forming": [{"bond": "V–H", "length_Å": 1.687, "order": 0.71}], "moving_hydrogen's_intrinsic_charge_e": -0.33, "centre's_intrinsic_charge_e": 1.21, "atoms_Å": "V 0.000 0.000 0.000; C -1.432 1.766 -1.684; N -0.600 2.126 -0.794; H -2.459 2.133 -1.743; H -1.557 -0.300 -0.577; H -1.108 1.082 -2.464; H -1.017 2.768 -0.126; C 0.923 0.535 2.809; N 0.186 0.913 1.625; H 0.349 0.725 3.725; H 1.877 1.069 2.904; H 1.158 -0.530 2.780; H -0.010 1.905 1.649; C 1.911 0.839 -2.241; N 1.346 -0.085 -1.288; H 1.322 1.755 -2.273; H 1.934 0.418 -3.254; H 2.937 1.127 -1.984; H 1.974 -0.867 -1.143; C 0.313 -2.962 -0.057; N 0.117 -1.713 0.637; H -0.618 -3.535 -0.147; H 0.673 -2.772 -1.069; H 1.048 -3.598 0.451; H -0.234 -1.864 1.575"}}, "rates": {"method": "Transition-state theory for this one path, with no tunnelling or recrossing. It's capped where the step or its reverse would outrun the collisions of hard spheres 5 Å across. It's the forward rate alone, in the high-pressure limit, so a small molecule at a reactor's pressure can be far slower, and a surface far faster. The rates aren't checked against measurements, and an error of 10 kJ/mol changes one 8-fold at 300 °C. The methods share their entropies, whose error can be tenfold too, and isn't in the spread.", "200 °C": {"log10_of_the_rate_per_s": {"ωB97M-V": -6.9, "PBE0-D3(BJ)": -8.8, "r²SCAN-D4": -8.0, "ωB97M(2)": -6.7, "CCSD(T)": -6.5}, "spread_across_methods_in_powers_of_ten": 2.4, "in_ωB97M-V": {"set_by": "the saddle", "ΔH_kJ_per_mol": 181, "log10_of_the_prefactor_of_exp(−ΔH/RT)_per_s": 13.1}}, "300 °C": {"log10_of_the_rate_per_s": {"ωB97M-V": -3.3, "PBE0-D3(BJ)": -4.9, "r²SCAN-D4": -4.2, "ωB97M(2)": -3.2, "CCSD(T)": -2.9}, "spread_across_methods_in_powers_of_ten": 2.0, "in_ωB97M-V": {"set_by": "the saddle", "ΔH_kJ_per_mol": 181, "log10_of_the_prefactor_of_exp(−ΔH/RT)_per_s": 13.2}}, "400 °C": {"log10_of_the_rate_per_s": {"ωB97M-V": -0.8, "PBE0-D3(BJ)": -2.2, "r²SCAN-D4": -1.5, "ωB97M(2)": -0.7, "CCSD(T)": -0.5}, "spread_across_methods_in_powers_of_ten": 1.7, "in_ωB97M-V": {"set_by": "the saddle", "ΔH_kJ_per_mol": 181, "log10_of_the_prefactor_of_exp(−ΔH/RT)_per_s": 13.2}}}, "species": [{"species": "V(NHMe)4", "name": "tetrakis(methylamido)vanadium", "formula": "C4H16N4V", "spin": "doublet", "⟨S²⟩_in_ωB97M-V": 0.764, "starts_relaxed": {"by the learned potential": 32, "by DFT, until clearly higher": 3}, "in_PBE0-D3(BJ)": {"bonds_to_the_centre": [{"ligand": "NHMe", "count": 4, "distances_Å": {"V–N": 1.85}, "bond_order": 0.98, "relaxed_force_constant_N_per_m": 329, "ligand's_intrinsic_charge_e": -0.33}], "angles_degrees": {"N–V–N": [106, 107, 115]}, "centre's_charge_e": {"intrinsic": 1.33, "Bader": 1.98}, "centre's_intrinsic_spin_population": 1.15, "dipole_moment_D": 0.0, "highest_filled_level_eV": -5.99, "orbital_gap_eV": 5.3, "zero_point_energy_kJ_per_mol": 566.0, "entropy_at_298_K_J_per_mol_K": 500, "strongest_harmonic_infrared_bands_[cm⁻¹,km/mol]": [[523, 146], [614, 152], [668, 168], [1131, 349], [2994, 451]], "atoms_Å": "V 0.000 0.000 0.000; C -1.770 1.159 -2.074; N -1.247 1.157 -0.728; H -2.750 0.671 -2.152; H -1.086 0.622 -2.734; H -1.875 2.177 -2.468; H -1.844 1.671 -0.092; C 1.304 0.162 2.658; N 0.561 0.777 1.583; H 0.936 0.481 3.640; H 2.377 0.386 2.618; H 1.195 -0.923 2.604; H 0.616 1.788 1.618; C 1.931 0.749 -2.120; N 1.322 -0.248 -1.270; H 1.276 1.620 -2.192; H 2.090 0.374 -3.138; H 2.900 1.099 -1.741; H 1.893 -1.081 -1.200; C -1.462 -2.068 1.538; N -0.636 -1.687 0.417; H -1.148 -3.028 1.966; H -1.380 -1.317 2.327; H -2.524 -2.153 1.277; H -0.665 -2.378 -0.323"}}, {"species": "VH(NHMe)3", "name": "hydridotris(methylamido)vanadium", "formula": "C3H13N3V", "spin": "doublet", "⟨S²⟩_in_ωB97M-V": 0.764, "starts_relaxed": {"by the learned potential": 32, "by DFT, until clearly higher": 3}, "in_PBE0-D3(BJ)": {"bonds_to_the_centre": [{"ligand": "H", "count": 1, "distances_Å": {"V–H": 1.656}, "bond_order": 0.81, "relaxed_force_constant_N_per_m": 173, "ligand's_intrinsic_charge_e": -0.33}, {"ligand": "NHMe", "count": 3, "distances_Å": {"V–N": 1.83}, "bond_order": 1.05, "relaxed_force_constant_N_per_m": 335, "ligand's_intrinsic_charge_e": -0.28}], "angles_degrees": {"H–V–N": [105, 106, 108], "N–V–N": [109, 119]}, "centre's_charge_e": {"intrinsic": 1.21, "Bader": 1.87}, "centre's_intrinsic_spin_population": 1.16, "dipole_moment_D": 2.16, "highest_filled_level_eV": -5.93, "orbital_gap_eV": 4.88, "zero_point_energy_kJ_per_mol": 439.3, "entropy_at_298_K_J_per_mol_K": 461, "strongest_harmonic_infrared_bands_[cm⁻¹,km/mol]": [[657, 179], [728, 129], [1133, 187], [1753, 323], [3002, 199]], "atoms_Å": "V 0.000 0.000 0.000; H 0.004 1.473 -0.758; C 2.176 -1.572 -1.170; N 0.787 -1.177 -1.159; H 2.305 -2.646 -0.998; H 2.667 -1.320 -2.116; H 2.723 -1.048 -0.381; H 0.250 -1.606 -1.900; C 0.199 0.859 2.842; N 0.743 0.221 1.665; H 0.131 0.167 3.689; H -0.807 1.223 2.630; H 0.799 1.720 3.157; H 1.656 -0.180 1.841; C -2.401 -1.587 0.788; N -1.767 -0.440 0.188; H -3.047 -2.121 0.081; H -1.640 -2.292 1.129; H -3.011 -1.319 1.659; H -2.428 0.255 -0.140"}}, {"species": "HN=CH2", "name": "methanimine", "formula": "CH3N", "smiles": "C=N", "spin": "singlet"}], "run_times": ["search over shapes, conformers and spins, with the learned potential OrbMol-v2, 3 runs (5 to 25 atoms): 16 to 342 s each on 4 vCPUs (AMD EPYC).", "PBE0-D3(BJ) relaxations and vibrations, in the DFT code, 2 runs (20 to 25 atoms): 788 to 1,414 s each on 8 vCPUs (AMD EPYC).", "single points in four functionals, with PBE0's charges and bond orders, in the DFT code, 3 runs (20 to 25 atoms): 303 to 498 s each on 8 vCPUs (AMD EPYC).", "PBE0-D3(BJ) relaxations and vibrations, in the DFT code (5 atoms): 31 s on 4 vCPUs (AMD EPYC).", "single points in four functionals, with PBE0's charges and bond orders, in the DFT code (5 atoms): 21 s on 4 vCPUs (AMD EPYC).", "CCSD(T) in a triple-zeta basis, and MP2 in a quadruple-zeta one, in the DFT code, 2 runs (25 atoms): 90 to 113 s each on one H200.", "CCSD(T) in a triple-zeta basis, and MP2 in a quadruple-zeta one, in the DFT code, in which at least one calculation stopped for want of memory (20 atoms): 438 s on 16 vCPUs (AMD EPYC).", "CCSD(T) in a triple-zeta basis, and MP2 in a quadruple-zeta one, in the DFT code (20 atoms): 1,686 s on 32 vCPUs (AMD EPYC).", "CCSD(T) in a triple-zeta basis, and MP2 in a quadruple-zeta one, in the DFT code (5 atoms): 10 s on 4 vCPUs (AMD EPYC).", "search for the saddle point, with the learned potential OrbMol-v2 (25 atoms): 1,017 s on 4 vCPUs (AMD EPYC).", "PBE0-D3(BJ) saddle search and vibrations, in the DFT code (25 atoms): 2,749 s on 8 vCPUs (AMD EPYC)."]}